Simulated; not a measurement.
{"formula": "Sb5(PO4)6", "space_group": "P1", "property": "Bader charges", "method": {"name": "r²SCAN, with Bader's analysis of the density", "program": "our DFT code", "known_error": "In our tests on over 100 crystals, our DFT code's and VASP's mean charges of an element differed by 0.01 e in the median, and by about 0.3 e at most, in perchlorates, where our DFT code's match a calculation with all the electrons."}, "notes": ["Sites are numbered by element in the order of the structure's list, and are given only where an element's atoms differ by 0.05 e or more.", "A Bader charge is not an oxidation state: in a salt it's usually smaller, and in an alloy it also counts how the atoms share the space.", "Our own script averages the atoms' charges, and gives any maximum of the density on a bond between two like atoms of a non-metal or metalloid to those atoms.", "The values leave out spin–orbit coupling.", "The remaining notes are on the crystal's structure and ground state.", "r²SCAN can choose the wrong magnetic order, or give one to a crystal that really has none."], "caution": "The crystal's structure or ground state is in some doubt; see the notes after the results.", "structure": {"cell": {"a": 8.507, "b": 8.818, "c": 8.67, "alpha": 103.29, "beta": 110.03, "gamma": 112.33}, "sites": [["Sb", "1a", 0, 0, 0], ["Sb", "1a", 0.0919, 0.5744, 0.0396], ["Sb", "1a", 0.4088, 0.2633, 0.6202], ["Sb", "1a", 0.6214, 0.8332, 0.4377], ["Sb", "1a", 0.766, 0.4227, 0.2605], ["P", "1a", 0.1559, 0.3938, 0.3639], ["P", "1a", 0.3154, 0.3534, 0.9738], ["P", "1a", 0.4332, 0.0523, 0.2452], ["P", "1a", 0.7142, 0.1305, 0.7838], ["P", "1a", 0.8235, 0.5779, 0.6829], ["P", "1a", 0.9674, 0.8877, 0.3501], ["O", "1a", 0.1459, 1.0639, 0.5116], ["O", "1a", 0.1268, 0.1729, 0.8962], ["O", "1a", 0.2335, 0.5348, 0.2958], ["O", "1a", 0.0664, 0.202, 0.2224], ["O", "1a", 0.2683, 0.5075, 0.9802], ["O", "1a", 0.2497, 0.9804, 0.0681], ["O", "1a", 0.3279, 0.4222, 0.5344], ["O", "1a", 0.4196, 0.1622, 0.4002], ["O", "1a", 0.4031, 0.3512, 0.8438], ["O", "1a", 0.4306, 0.8804, 0.2691], ["O", "1a", 0.4655, 0.3974, 0.1581], ["O", "1a", 0.5158, 0.1228, 0.7254], ["O", "1a", 0.6153, 0.1589, 0.2382], ["O", "1a", 0.6732, 0.4696, 0.7375], ["O", "1a", 0.7137, -0.0114, 0.8559], ["O", "1a", 0.7339, 0.4895, 0.479], ["O", "1a", 0.7419, 0.0903, 0.6132], ["O", "1a", 0.792, 0.916, 0.3314], ["O", "1a", 0.8774, 0.3157, 0.9301], ["O", "1a", 0.8617, 0.7725, 0.7402], ["O", "1a", 0.9516, 0.7307, 0.3978], ["O", "1a", 0.9709, 0.8569, 0.1702], ["O", "1a", 1.0045, 0.5695, 0.7793], ["O", "1a", 1.0078, 0.4085, 0.4188]], "relaxed_in": "r²SCAN", "starting_structure": "a calculated one from the Materials Project"}, "values": {"mean_charges_e": {"Sb": 2.46, "P": 3.89, "O": -1.49}, "charges_of_unlike_sites_e": {"Sb1": 2.62, "Sb2": 2.15, "Sb3": 3.3, "Sb4": 2.1, "Sb5": 2.15, "O1": -1.48, "O2": -1.48, "O3": -1.53, "O4": -1.5, "O5": -1.47, "O6": -1.48, "O7": -1.45, "O8": -1.51, "O9": -1.48, "O10": -1.49, "O11": -1.53, "O12": -1.46, "O13": -1.5, "O14": -1.47, "O15": -1.46, "O16": -1.49, "O17": -1.46, "O18": -1.45, "O19": -1.53, "O20": -1.46, "O21": -1.52, "O22": -1.49, "O23": -1.49, "O24": -1.48}, "mean_basin_volumes_Å3": {"Sb": 15.8, "P": 2.8, "O": 15.9}}, "ground_state": {"method": "r²SCAN", "program": "our DFT code", "energy_above_hull_meV_per_atom": 65, "magnetic_order": "ferromagnetic", "kind_of_order_is_decided_in_this_method": false}, "notes_on_the_results": {"notes": ["The basins leave out 7% of the cell, where the density is under 0.001 electrons per bohr³.", "The remaining notes are on the crystal's structure and ground state.", "The crystal's relaxation moved far from the starting structure.", "The magnetic order is undecided, since the lowest states are too close to rank with confidence. The spins lie 8.5 Å or more apart and hardly couple, so they would be paramagnetic at all but the lowest temperatures.", "The gap depends on the order: in r²SCAN and on the same k-points, another state, with opposed spins and no net moment, has a gap that is 0.05 eV wider.", "Where a spin is spread over several atoms, as here, the gap in r²SCAN was typically about half of HSE06's in our tests.", "By the formula's charges, its Sb has a partly filled s shell, so in the real crystal those ions may split into two valences, and have no moments. In our tests the lowest forms of BaBiO₃, SrBiO₃ and BiO₂ had two Bi sites and no moments."]}, "run_times": {"this_property": ["Our DFT code, r²SCAN single point with Bader charges (35 atoms, 96 k-points, spin-polarised): 3.4 min on 16 vCPUs (AMD EPYC)."]}}